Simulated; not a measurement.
{"property": "adsorption energy", "adsorbate": "InMe3", "adsorbate_name": "trimethylindium", "adsorbate_formula": "C3H9In", "surface": "bare monoclinic ZrO₂(-111)", "series": ["Adsorption of the compounds MMe3 on bare monoclinic ZrO₂(-111), changing the central atom M", "Adsorption of InMe3 on bare oxides, changing the oxide", "Adsorption of InMe3 on monoclinic ZrO₂(-111), changing how the surface is ended"], "definition": "The energy of the slab with one adsorbate, less those of the relaxed clean slab and the free adsorbate, so that a negative one means binding. It has no zero-point, thermal or spin–orbit term.", "method": "Plane-wave PAW DFT, with a dipole correction and Gaussian smearing of 0.01 eV, extrapolated to none. r²SCAN+rVV10 relaxed the slabs at a cutoff of 570 eV with the Γ point. rev-vdW-DF2, RPBE-D3, HSE06-D3 and ωB97M-V are self-consistent single points on those structures, at 510 eV (570 for ωB97M-V). D3 is the dftd3 library's, with zero damping for RPBE and Becke–Johnson damping for HSE06. The free adsorbate is in a box, at Γ, relaxed from a conformer that the learned potential OrbMol chose. The DFT code's cutoffs are the middle of a smooth edge, and its single points have its search for lower electronic states. The slab's runs have no spin, and that with the adsorbate was tested for a magnetic state.", "slab": "The slab was cut from the bulk crystal, with 3 trilayers, of which the lowest is held. Its back is bare and relaxed. Its cell has 72 O and 36 Zr, and one adsorbate on one side, which is 0.75 per nm².", "search": "The learned potential PET-MAD with D3 and another learned potential proposed poses from 240 starts and 48 further moves. DFT took a few steps in 10 trials, and went on to relax 4. The search was for the whole molecule, and didn't look for its reactions, whose products may lie much lower. Starts were put in contact, so a barrier may lie between the gas and a structure here.", "known_errors": "Against 25 measured energies of small molecules on bare MgO, TiO₂ and ZnO, r²SCAN+rVV10 passed our check. It missed them by 0.12 eV on average (20% of their mean), always binding too strongly, and changes between like cases by 0.08 eV (23%). The other methods' errors in the energies were 9% in rev-vdW-DF2, 17% in RPBE-D3, 24% in HSE06-D3 and 19% in ωB97M-V. None of those adsorbates had In, so this case counts as unchecked. In 76 adsorptions of molecules on silicon and, less often, its oxide and nitride, mostly weak ones, the mean differences from our values corrected to CCSD(T) were 8% (0.05 eV) for r²SCAN+rVV10, 10% for rev-vdW-DF2, 12% for ωB97M-V, 15% for RPBE-D3 and 17% for HSE06-D3. In 70 random cases, two searches that were at least as thorough as this one differed by over 0.05 eV in five (by up to 1.2 eV, or about 50%), and in a sixth only one of them found a minimum with the molecule whole. So a lower structure is missed in a few per cent or more. In 25 cases, 1.3 to 2 times the area moved the energy by 0.02 eV on average (1%), and 0.19 at most. In 27 cases on nine crystalline faces, a slab half as thick again moved it by 0.01 eV on average (1%) and 0.08 at most, but on rutile TiO₂(110) the thickness moved it by up to 0.3 eV (12%).", "adsorption_energy_eV": {"r²SCAN+rVV10": -1.51, "rev-vdW-DF2": -1.14, "RPBE-D3": -1.05, "HSE06-D3": -1.62, "ωB97M-V": -1.55}, "agreement": "The 5 functionals agree on the sign. They span 0.57 eV, or 38% of r²SCAN+rVV10's value.", "log10_of_the_desorption_rate_per_s": {"about": "Only an estimate, which takes the binding energy for the barrier. Its prefactor of 1e16 per second is assumed, and could be off by two or three powers of ten. Each 0.1 eV of error in the energy is about another, and r²SCAN+rVV10 mostly binds too strongly, so the true rate is probably higher, and may lie outside the range. A reaction may come first.", "150 °C": {"r²SCAN+rVV10": -2, "range_over_the_functionals": [-3, 3]}, "300 °C": {"r²SCAN+rVV10": 3, "range_over_the_functionals": [2, 7]}}, "in_r²SCAN+rVV10": {"geometry": {"about": "A bond here is a distance within 0.4 Å of the sum of two covalent radii, or 0.3 Å with H.", "binding": "Its In is bonded to 1 O of the surface; 1 of its C is bonded to 1 Zr of the surface.", "bonds_to_the_surface": {"adsorbate In (which had bonds to 3 C) to surface O (which had bonds to 2 Zr)": {"ang": [2.18], "bond_index_ICOBI": [0.41]}, "adsorbate C (which had bonds to 3 H and 1 In) to surface Zr (which had bonds to 6 O)": {"ang": [2.76], "bond_index_ICOBI": [0.2]}}, "height_of_its_lowest_C_over_the_outermost_O_ang": 1.81, "its_most_changed_bonds_free_and_adsorbed_ang": {"In–C": [[2.169, 2.27], [2.169, 2.191], [2.169, 2.161]]}, "angles_free_and_adsorbed_deg": {"at its bonded In": [[119.3, 120.0, 120.7], [111.2, 112.1, 126.3]]}, "largest_move_in_the_slab_but_for_H_ang": {"O": 0.09}, "shortest_distance_to_its_periodic_images_ang": 7.04}, "parts_of_the_energy_eV": {"straining_the_slab": 0.28, "straining_the_adsorbate": 0.39, "joining_the_two_in_those_shapes": -2.18}, "rVV10's_term_within_the_whole_eV": -0.44, "bader_charges_e": {"net_on_the_adsorbate's_atoms": -0.01, "at_its_closest_bonds_before_and_after": {"adsorbate In (which had bonds to 3 C)": [1.23, 1.38], "surface O (which had bonds to 2 Zr)": [-1.21, -1.29], "adsorbate C (which had bonds to 3 H and 1 In)": [-0.38, -0.48], "surface Zr (which had bonds to 6 O)": [2.65, 2.67]}}, "dipole_of_the_free_adsorbate_debye": 0.01, "shift_of_the_vacuum_level_on_adsorption_eV": 0.02, "other_relaxed_structures": [{"binding": "1 of its C is bonded to 1 Zr of the surface; its In is bonded to 1 O of the surface.", "closest_bonds": ["adsorbate C (which had bonds to 3 H and 1 In) to surface Zr (which had bonds to 6 O), 2.64 Å", "adsorbate In (which had bonds to 3 C) to surface O (which had bonds to 2 Zr), 2.22 Å"], "energy_from_the_same_zero_eV": -1.45}], "structure": {"about": "In Å, from the slab's nearest atom, with z along the outward normal.", "cell_ang": [[11.97, 0.0, 0.0], [-4.981, 11.115, 0.0], [0.0, 0.0, 30.0]], "adsorbate": ["In -0.78 -0.52 1.97", "C -2.43 1.03 1.80", "H -2.85 0.75 2.77", "H -3.31 0.97 1.14", "H -2.15 2.08 1.89", "C 0.81 0.13 3.28", "H 0.64 -0.15 4.31", "H 0.91 1.22 3.23", "H 1.75 -0.31 2.95", "C -1.58 -2.55 1.82", "H -1.57 -3.09 2.77", "H -2.62 -2.52 1.49", "H -0.97 -3.16 1.14"], "nearest_atoms_of_the_slab": ["O 0.00 0.00 0.00", "O -0.16 -2.45 -1.20", "Zr -2.21 -3.03 -1.13", "O -2.74 2.89 -0.52", "Zr -1.63 0.97 -0.84", "O -2.79 -0.98 -0.62", "O -0.95 -4.80 -0.94", "O -3.41 -4.60 -0.47", "O -3.45 1.04 -2.14", "Zr -4.68 -0.56 -1.45", "O -0.29 2.61 -0.89", "Zr 0.97 -4.25 -1.46", "O -5.82 1.25 -1.18", "Zr -4.62 2.94 -1.46", "O 2.91 -0.87 -0.47", "O -4.27 -2.58 -1.95", "O -5.71 3.75 -0.02"]}}, "orbital_levels_from_the_vacuum_eV": {"about": "A thin slab's edges differ from a thick crystal's, and may be those of either face. An empty level within 1.2 eV of the vacuum is left out.", "r²SCAN+rVV10": {"clean_slab_over_the_whole_zone": {"highest_filled": -6.85, "lowest_empty": -2.74}, "free_adsorbate": {"highest_filled": -6.04, "lowest_empty": -1.29}, "with_the_adsorbate_on_the_mesh": {"highest_filled": -6.14, "lowest_empty": -2.73, "shares_of_those_on_the_adsorbate": [0.93, 0.0]}}, "HSE06": {"clean_slab_over_the_whole_zone": {"highest_filled": -7.54, "lowest_empty": -2.34}, "free_adsorbate": {"highest_filled": -6.61, "lowest_empty": -1.21}, "with_the_adsorbate_on_the_mesh": {"highest_filled": -6.66, "lowest_empty": -2.35, "shares_of_those_on_the_adsorbate": [0.94, 0.0]}}}, "runs_below": "They are those on the slab with its adsorbate, and any that ran out of memory. The references' had like inputs, and are left out with their warnings. The first steps were stopped after six on purpose, which the DFT code can call a failure.", "run_times": ["relaxations with a learned potential, and not DFT (121 atoms): 34 s on one shared H100.", "search for poses with the learned potential PET-MAD-S 1.6.0 and D3 (121 atoms): 1,135 s on 16 vCPUs (AMD EPYC).", "r²SCAN+rVV10 first steps from several poses in the DFT code, 3 runs (121 atoms): 221 to 564 s each on 8 vCPUs (AMD EPYC).", "r²SCAN+rVV10 relaxation, 4 runs (121 atoms): 314 to 418 s each on 8 vCPUs (AMD EPYC).", "r²SCAN+rVV10 single point (121 atoms): 447 s on 8 vCPUs (AMD EPYC).", "run in the DFT code that needed more memory: 289 s on 8 vCPUs (AMD EPYC).", "r²SCAN+rVV10 single point (121 atoms): 161 s on 16 vCPUs (AMD EPYC).", "rev-vdW-DF2 and RPBE single points (121 atoms): 59 s on 8 vCPUs (AMD EPYC).", "HSE06 single point (121 atoms): 18 s on one H200.", "ωB97M-V single point (121 atoms): 28 s on one H200."]}